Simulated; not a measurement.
{"formula": "Sr3(PO4)2", "space_group": "R-3m", "property": "Bader charges", "method": {"name": "r²SCAN, with Bader's analysis of the density", "program": "our DFT code", "known_error": "In our tests on over 100 crystals, our DFT code's and VASP's mean charges of an element differed by 0.01 e in the median, and by about 0.3 e at most, in perchlorates, where our DFT code's match a calculation with all the electrons."}, "notes": ["A Bader charge is not an oxidation state: in a salt it's usually smaller, and in an alloy it also counts how the atoms share the space.", "Our own script averages the atoms' charges, and gives any maximum of the density on a bond between two like atoms of a non-metal or metalloid to those atoms.", "The remaining notes are on the crystal's structure and ground state.", "The gap in r²SCAN is typically 20 to 30% too narrow, by our tests."], "structure": {"cell": {"a": 5.391, "c": 19.822}, "sites": [["Sr", "3a", 0, 0, 0], ["Sr", "6c", 0, 0, 0.2066], ["P", "6c", 0, 0, 0.4067], ["O", "6c", 0, 0, 0.3294], ["O", "18h", 0.156, 0.844, 0.5668]], "relaxed_in": "r²SCAN", "starting_structure": "a measured one from the Crystallography Open Database"}, "values": {"mean_charges_e": {"Sr": 1.68, "P": 3.86, "O": -1.59}, "mean_basin_volumes_Å3": {"Sr": 15.9, "P": 2.7, "O": 14.1}}, "ground_state": {"method": "r²SCAN", "program": "our DFT code", "energy_above_hull_meV_per_atom": 0, "magnetic_order": "none"}, "run_times": {"this_property": ["Our DFT code, r²SCAN single point with Bader charges (13 atoms, 245 k-points): 19 s on 4 vCPUs (Intel Xeon)."]}}